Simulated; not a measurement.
{"formula": "SrPdF4", "space_group": "I4/mcm", "property": "surface energy and band edges", "of": {"face": "(1 0 1)", "terminations": ["F, with Pd at 0.19 Å beneath it as cut", "F, with Sr at 0.27 Å beneath it as cut"]}, "method": {"name": "r²SCAN on a slab, with HSE06 for the band edges that are marked so", "program": "dft", "known_error": "In our tests on ten faces, ionisation energies were on average 0.4 eV off in HSE06 and 0.8 in r²SCAN, and up to 1.1 and 1.7 too low (MgO), and seven faces' affinities 0.3 and 0.4 eV off on average, and up to 0.9 and 1.2; the surface energy is untested."}, "notes": ["The band edges are the crystal's own, and leave out the face's states in the gap, which either side may hold.", "The cut breaks 11.3 Sr–F (2.50 Å) and 2.8 Pd–F (1.99 Å) bonds per nm², for the two new faces together.", "The slab's two sides differ, so its energy and stress are their means, and any pair of numbers is in the order of the terminations.", "The slab is bare and stoichiometric. A learned potential (PET-OMat) chose its cut and starting positions, from which r²SCAN relaxed it, with its middle held. A reconstruction may have been missed.", "The remaining notes are on the crystal's structure and ground state.", "In our tests on compounds of Rh, Ir, Pd, Pt or Au with oxygen or a halogen, the gap in r²SCAN was typically 30 to 50% narrower than HSE06's, which may itself be too wide."], "caution": "Some of these results are doubtful; see the notes after them.", "values": {"mean_surface_energy_J_per_m2": 0.7, "ionisation_energy_eV": [6.54, 4.99], "electron_affinity_eV": [4.86, 3.31], "ionisation_energy_hse06_eV": [7.63, 6.13], "electron_affinity_hse06_eV": [4.03, 2.53], "empty_surface_states_below_conduction_bottom_eV": 0.24, "mean_tensile_surface_stress_averaged_over_directions_N_per_m": 0.0, "outer_atoms_move_out_from_slab_middle_A": [{"F": 0.11}, {"F": 0.02}]}, "structure": {"cell": {"a": 5.826, "c": 10.68}, "sites": [["Sr", "4a", 0, 0, 0.25], ["Pd", "4d", 0, 0.5, 0], ["F", "16l", 0.1699, 0.6699, 0.1318]], "relaxed_in": "r²SCAN", "starting_structure": "a calculated one from the Materials Project", "slab": {"atoms": 48, "thickness_A": 20.5, "surface_cell": {"a": 5.83, "b": 6.74, "gamma": 115.6}}}, "ground_state": {"method": "r²SCAN", "program": "dft", "energy_above_hull_meV_per_atom": 0, "magnetic_order": "none"}, "notes_on_the_results": {"notes": ["Relaxing forms new Pd–F bonds of 2.05 Å in place of severed ones.", "It moves F atoms by up to 2.0 Å, so the values are of a face that has rearranged, and may no longer end as it was cut."]}, "run_times": {"this_property": ["The learned potential PET-OMat, first guess at the structure, which DFT may not use (12 atoms): 7 s on 4 vCPUs (AMD EPYC).", "The learned potential PET-OMat, screening and relaxations of candidate slabs, 4 runs (at most 128 atoms): from 1.8 min (1 face) to 7.8 min (12 faces) on 16 vCPUs, summing to 15 min.", "r²SCAN relaxation in a fixed cell, 8 runs (cell with vacuum): from 37 s (72 atoms, 6 k-points, 4 steps) to 68 s (72 atoms, 12 k-points, 5 steps) on 16 vCPUs (Intel Xeon), summing to 6.5 min.", "r²SCAN single point, 9 runs: from 14 s (12 atoms, 54 k-points) to 73 s (48 atoms, 8 k-points, cell with vacuum) on 4 vCPUs (Intel Xeon), summing to 6.2 min.", "r²SCAN single point, 12 runs: from 15 s (60 atoms, 9 k-points, cell with vacuum) to 3.2 min (60 atoms, 81 k-points, cell with vacuum) on 16 vCPUs, summing to 9.3 min.", "r²SCAN single point with band energies, 4 runs (cell with vacuum): from 71 s (72 atoms, 9 k-points, bands at 16 k-points) to 3.0 min (72 atoms, 20 k-points, bands at 16 k-points) on 16 vCPUs (Intel Xeon), summing to 7.2 min.", "r²SCAN single point with band energies (12 atoms, 75 k-points, bands at 1 k-point): 12 s on 4 vCPUs (Intel Xeon).", "HSE06 single point with band energies (12 atoms, 75 k-points, bands at 2 k-points): 28 s on 16 vCPUs (Intel Xeon).", "HSE06 single point, 4 runs (cell with vacuum): from 60 s (36 atoms, 6 k-points) to 2.6 min (48 atoms, 6 k-points) on 16 vCPUs (Intel Xeon), summing to 7.0 min.", "Together these used 12 vCPU-hours.", "These runs were for 5 cuts of its faces together."]}}